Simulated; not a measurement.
{"formula": "La3Cu3Sb4", "space_group": "I-43d", "property": "point defect", "of": {"defect": "interstitial Cu"}, "method": {"name": "DD-RSH-CAM supercell at one k-point, with the atoms held where r²SCAN left them after a search in PBEsol, and corrected for its size", "program": "VASP 6.6.1, with our DFT code for the band gap and the permittivities, and pydefect 0.10.1 for the correction"}, "notes": ["Those differ slightly, which adds to the error of any difference between the runs, and can by itself fail a check.", "Where Cu has a partly filled d or f shell, its levels are less sure, since its structures and spins come from semilocal functionals, and a hybrid too can misplace such a shell. Much of the conduction-band bottom lies on La, whose 4f levels r²SCAN misplaces, so the defect's levels are less sure than usual.", "Only its likeliest places were calculated, so a lower one may have been missed. Only the nearest neighbours are listed, so longer bonds may be left out.", "A shallow level's depth isn't the hybrid's own, since the model takes its mass and permittivity from the study in r²SCAN."], "caution": "Some of these results are doubtful; see the notes after them.", "values": {"host_band_gap_eV": 0.32, "stable_charges": [1, 0], "transition_levels": [{"charges": "+1/0", "above_valence_band_eV": 0.32, "below_conduction_band_eV": 0.0, "kind": "shallow donor"}]}, "structure": {"cell": {"a": 9.888}, "sites": [["La", "12a", 0.375, 0, 0.25], ["Cu", "12b", 0.875, 0, 0.25], ["Sb", "16c", 0.0779, 0.0779, 0.0779]], "relaxed_in": "r²SCAN", "starting_structure": "a calculated one from the Materials Project"}, "ground_state": {"method": "r²SCAN", "program": "our DFT code", "energy_above_hull_meV_per_atom": 0, "magnetic_order": "none"}, "notes_on_the_results": {"notes": ["Charges from +3 to −1 were calculated, in a supercell of 60 atoms whose images lie 9.9 Å apart. There, at one mean-value k-point, away from Γ, VASP relaxed nine defect structures with PBEsol, and then, with r²SCAN, the best at each charge that the defect held. A relaxation stops, often at its first step in the second functional, once it is predicted to gain under 4 meV more in the first or 8 meV in the second, and that gain is counted. One that runs out of steps may have up to 50 meV left. The size correction (after Kumagai and Oba) uses a static permittivity of 25, from our DFT code's perturbation theory with r²SCAN. That functional gives this crystal a direct gap of only 0.43 eV, so the permittivity is a rough one, from a coarse k-mesh that avoids the points of high symmetry.", "VASP then ran DD-RSH-CAM on two of the defect's structures and on the perfect cell, with the atoms held. Those are the states that were stable in r²SCAN or might become so, with any other spin that lay lowest in PBEsol but that neither of the two could hold, and the hybrid hasn't tested any other charge. The valence-band top is the perfect cell's highest level, moved by r²SCAN's step from its k-point to the true top, and the gap of 0.3 eV is DD-RSH-CAM's by our DFT code. These values leave out spin–orbit coupling, which narrows the ground state's gap by 0.10 eV. DD-RSH-CAM's share of exact exchange falls from 100% at short range to 5% at long range, which is the inverse of the crystal's electronic permittivity, and is half way between at 0.4 Å. In our tests DD-RSH-CAM gives Cu₂O its measured gap, but makes those of CuCl, CuBr and CuI 0.5 to 0.8 eV too wide.", "As the Fermi level rises through the gap, the defect's charge goes from +1 to 0. (+1/0) is shallow: no deeper state of its electron was found, and a hydrogen-like model with a calculated band mass of 0.29 free-electron masses binds it by under 0.01 eV. No negative state was found to be stable in the gap.", "Counting from the valence-band top, the study from r²SCAN's energies, in HSE06's gap of 0.5 eV, has (+1/0) shallow, under 0.01 eV from the conduction-band bottom by a hydrogen-like model.", "At a charge of +1, it has 2 Sb at 2.37 to 2.43 Å, 3 La at 2.84 to 2.88 Å and 1 Cu at 2.87 Å.", "In DD-RSH-CAM some of the charge is in a band at a charge of 0, so that state is left out.", "These further numbers aren't settled. A state at a charge of 0 isn't counted, since some of the charge is in a band. If it is counted, then by DD-RSH-CAM's own states, at +1 and 0, (+1/0) lies 0.44 eV inside the conduction band. The energy of so spread an electron depends on the cell. At its one k-point, the perfect crystal's lowest empty level lies 0.64 eV above the conduction-band bottom, and the electron gains up to 0.08 eV by exchange with itself.", "The remaining notes are on the crystal's structure and ground state.", "The ground state's band edges weren't searched for again with spin–orbit coupling, so its gap with that may be too wide.", "In r²SCAN, a gap as narrow as this crystal's is often half the real one, or less."], "on_the_method": {"known_error": "This sort of defect wasn't checked systematically, but donors' levels deeper than 0.1 eV were 0.4 eV from measured ones on average, and anion vacancies' 0.2 eV."}}, "run_times": {"this_property": ["Our DFT code, r²SCAN DFPT permittivity and Born charges with their ground state (20 atoms, 5×5×5 k-mesh, further k-points of its own for the field's response): 5.9 min on 4 vCPUs (Intel Xeon 6975P-C).", "Our DFT code, RPA@r²SCAN dielectric matrix at one q-point with its ground state (20 atoms, 1 k-point, 2,017 empty bands, 150 eV screening cutoff): 98 s on 16 vCPUs (Intel Xeon).", "Our DFT code, DD-RSH-CAM single point (20 atoms, 32 k-points): 2.9 min on 16 vCPUs (Intel Xeon).", "Our DFT code, DD-RSH-CAM's screened stand-in single point with band energies (20 atoms, 32 k-points, bands at 1 k-point): 4.1 min on 16 vCPUs (AMD EPYC).", "Our DFT code, r²SCAN single point (20 atoms, 3×3×3 k-mesh): 12 s on 4 vCPUs (Intel Xeon 6975P-C).", "Our DFT code, HSE06 single point with band energies (20 atoms, 32 k-points, bands at 1 k-point): 5.2 min on 16 vCPUs (Intel Xeon).", "Our DFT code, r²SCAN single point with band energies (20 atoms, 4×4×4 k-mesh, bands at 4 k-points): 39 s on 4 vCPUs (Intel Xeon).", "Our DFT code, r²SCAN DFPT permittivity and Born charges with their ground state (20 atoms, 3×3×3 k-mesh): 15 min on 16 vCPUs (Intel Xeon).", "Our DFT code, r²SCAN DFPT Γ-point phonons with their ground state (20 atoms, 3×3×3 k-mesh): 24 min on 16 vCPUs (AMD EPYC).", "pydefect, finite-size charge corrections, 10 runs: 2 to 3 s each on 4 vCPUs (AMD EPYC), summing to 28 s.", "Its runs, timed or not, include those on the perfect crystal, and the semilocal search for the defect's structures."]}}